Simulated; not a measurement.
{"formula": "C20H17NO8S2", "space_group": "P1", "property": "band gap", "method": {"name": "HSE06, without phonons or spin–orbit coupling, but for the values that name the coupling", "program": "dft", "known_error": ""}, "notes": ["Coordinates of k are in the reciprocal axes of the conventional cell."], "caution": "The crystal's structure or ground state is in some doubt; see the notes after the results.", "structure": {"cell": {"a": 7.465, "b": 8.05, "c": 8.665, "alpha": 94.41, "beta": 102.74, "gamma": 100.13}, "sites": [["C", "1a", 0, 0, 0], ["C", "1a", 0.0137, 0.9234, 0.8553], ["C", "1a", 0.2488, 0.6433, 0.2569], ["C", "1a", 0.2927, 0.4845, 0.2279], ["C", "1a", 0.3344, 0.7794, 0.1932], ["C", "1a", 0.4226, 0.461, 0.139], ["C", "1a", 0.4603, 0.7585, 0.0987], ["C", "1a", 0.4741, 0.2855, 0.7124], ["C", "1a", 0.5057, 0.5987, 0.075], ["C", "1a", 0.5071, 0.5923, 0.6608], ["C", "1a", 0.5455, 0.9065, 0.0263], ["C", "1a", 0.5565, 0.4341, 0.6394], ["C", "1a", 0.5889, 0.7307, 0.5968], ["C", "1a", 0.6846, 0.4147, 0.5466], ["C", "1a", 0.7209, 0.7088, 0.5097], ["C", "1a", 0.7681, 0.551, 0.4823], ["C", "1a", 1.005, 0.2669, 0.8879], ["C", "1a", 1.0156, 0.1875, 0.7431], ["C", "1a", 0.9978, 0.1719, 0.0143], ["C", "1a", 1.0221, 0.016, 0.726], ["H", "1a", -0.0097, 0.9269, 0.0985], ["H", "1a", 0.1503, 0.6605, 0.3285], ["H", "1a", 0.305, 0.9045, 0.2187], ["H", "1a", 0.3872, 0.322, 0.7898], ["H", "1a", 0.3883, 0.1854, 0.6197], ["H", "1a", 0.4028, 0.6071, 0.7273], ["H", "1a", 0.4588, 0.3373, 0.1222], ["H", "1a", 0.436, -0.0377, -0.0447], ["H", "1a", 0.5854, 0.2308, 0.7823], ["H", "1a", 0.6322, 0.8682, 0.9495], ["H", "1a", 0.5501, 0.8534, 0.6124], ["H", "1a", 0.6087, 0.5831, 0.0071], ["H", "1a", 0.6318, 1.0061, 0.1193], ["H", "1a", 0.7176, 0.2908, 0.5234], ["H", "1a", 0.8693, 0.5354, 0.4129], ["H", "1a", 1.0009, 0.401, 0.9022], ["H", "1a", 1.0218, 0.2577, 0.6422], ["O", "1a", 0.0346, 0.9398, 0.5818], ["O", "1a", 0.106, 0.3646, 0.4315], ["O", "1a", 0.123, 0.6901, 0.7704], ["O", "1a", 0.2772, 0.1759, 0.3039], ["O", "1a", 0.7392, 1.0191, 0.4377], ["O", "1a", 0.9084, 0.8306, 0.3073], ["O", "1a", 0.9229, 0.6554, 0.9185], ["O", "1a", 0.9817, 0.2502, 0.1579], ["N", "1a", 0.0196, 0.7428, 0.8457], ["S", "1a", 0.1745, 0.3106, 0.2983], ["S", "1a", 0.8397, 0.883, 0.4407]], "relaxed_in": "r²SCAN+rVV10", "starting_structure": "a measured one from the Crystallography Open Database"}, "values": {"band_gap_eV": 3.64, "gap_type": "indirect", "valence_top_at": "zone-boundary point k = (0.5, 0, −0.5)", "conduction_bottom_at": "zone-boundary point k = (−0.5, 0.5, 0.5)", "least_direct_gap_eV": 3.68, "least_direct_gap_at": "zone-boundary point k = (−0.5, 0.5, 0.5)", "band_gap_with_spin_orbit_eV": 3.64}, "ground_state": {"method": "r²SCAN+rVV10", "program": "dft", "energy_above_hull_meV_per_atom": 325, "band_gap_eV": 2.8, "magnetic_order": "none"}, "notes_on_the_results": {"notes": ["Spin–orbit coupling doesn't change the gap in r²SCAN on this structure, and so is taken not to change HSE06's.", "The remaining notes are on the crystal's structure and ground state.", "The crystal's relaxation moved far from the starting structure.", "Its volume ends 8% smaller than in the measured structure from which it began. The calculation leaves out thermal and zero-point expansion."]}, "run_times": {"this_property": ["HSE06 single point with band energies (48 atoms, 3×3×3 k-mesh, bands at 8 k-points): 59 s on 32 vCPUs (Intel Xeon).", "r²SCAN single point, 2 runs (48 atoms): 14 s (3×3×3 k-mesh) and 60 s (96 k-points) on 16 vCPUs (Intel Xeon).", "r²SCAN single point with band energies, 3 runs (48 atoms, 3×3×3 k-mesh): from 28 s (bands at 30 k-points) to 57 s (bands at 68 k-points) on 16 vCPUs (Intel Xeon), summing to 2.3 min.", "r²SCAN+SOC single point with band energies (48 atoms, 3×3×3 k-mesh, with a search for the band edges over many further k-points): 2.6 min on 16 vCPUs (Intel Xeon).", "Together these used 2.2 vCPU-hours.", "Of these, the runs added for a study of the band edges with spin–orbit coupling (methods run: r²SCAN, r²SCAN+SOC) used 98 vCPU-minutes.", "A calculation may also rest on runs that weren't added for it."]}}